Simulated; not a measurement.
{"formula": "Fe2MnGe", "space_group": "Fm-3m", "property": "Bader charges", "method": {"name": "r²SCAN, with Bader's analysis of the density", "program": "our DFT code", "known_error": "In our tests on over 100 crystals, our DFT code's and VASP's mean charges of an element differed by 0.01 e in the median, and by about 0.3 e at most, in perchlorates, where our DFT code's match a calculation with all the electrons."}, "notes": ["A Bader charge is not an oxidation state: in a salt it's usually smaller, and in an alloy it also counts how the atoms share the space.", "Our own script averages the atoms' charges, and gives any maximum of the density on a bond between two like atoms of a non-metal or metalloid to those atoms.", "Electrons between the atoms, as in an electride, count as an atom's unless the density has a maximum there.", "The remaining notes are on the crystal's structure and ground state.", "r²SCAN puts the magnetic metals Cr, Fe and Co too low in energy beside many of their compounds, so one that has been made can seem unstable, most of all where that element is among its competing phases.", "r²SCAN can give a metal moments that are too large, or that the real one lacks, and can choose the wrong order."], "caution": "The crystal's structure or ground state is in some doubt; see the notes after the results.", "structure": {"cell": {"a": 5.791}, "sites": [["Fe", "8c", 0.25, 0.25, 0.25], ["Mn", "4a", 0, 0, 0], ["Ge", "4b", 0.5, 0.5, 0.5]], "relaxed_in": "r²SCAN", "starting_structure": "a calculated one from the Open Quantum Materials Database"}, "values": {"mean_charges_e": {"Fe": 0.0, "Mn": 0.41, "Ge": -0.4}, "mean_basin_volumes_Å3": {"Fe": 11.6, "Mn": 10.8, "Ge": 14.6}}, "ground_state": {"method": "r²SCAN", "program": "our DFT code", "energy_above_hull_meV_per_atom": 132, "magnetic_order": "antiferromagnetic"}, "notes_on_the_results": {"notes": ["The remaining notes are on the crystal's structure and ground state.", "In its magnetic order, a distortion strains the crystal by up to 0.2% and shifts atoms by up to 0.04 Å, which is averaged out in the structure that is given."]}, "run_times": {"this_property": ["Our DFT code, r²SCAN single point with Bader charges (8 atoms, 864 k-points, spin-polarised): 3.0 min on 4 vCPUs (Intel Xeon)."]}}